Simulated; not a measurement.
{"formula": "C12H8N4NiO2", "space_group": "P2_1/c", "property": "relaxed structure and formation energy", "method": {"name": "r²SCAN+rVV10", "program": "dft", "known_error": "On molecular and organic crystals with hydrogen in our tests, none with a Hubbard U, it put 14 formation energies 0.1 eV per atom below their measured enthalpies, and made volumes 5% too small, on average. Its competing phases and elements may have used one too. Put on one zero, their energies agreed within 0.13 meV per atom in nine of ten, but about one magnetic run in fifty ended in another state."}, "notes": ["The hull is built from a list of measured and predicted phases of these elements, in the same method. Most of those were relaxed by a learned potential and then loosely by DFT, which in a few left the potential's cell as it was.", "In our tests the cohesive energies of 22 transition metals missed by 0.4 eV per atom on average, and a compound carries its elements' errors in proportion.", "The formation energy leaves out zero-point energy, which matters with so much hydrogen.", "An organic compound can lie far above the hull and still keep, since its bonds change only over high barriers.", "The groups are judged by their atoms' distances, and leave out bonds to metals.", "A label such as C1 counts that element's sites, in the structure's order.", "The formation energy is relative to ferromagnetic fcc Ni, graphite, O₂ molecules, N₂ molecules and H₂ molecules.", "Our list of phases has no other structure of this formula, so none was compared.", "Its gap is called direct or indirect in the zone of the magnetic cell, which is twice as large as the crystal's primitive cell and folds its bands.", "Without a U, the gap in r²SCAN+rVV10 of a compound with moments on an open d shell can be several times too narrow.", "r²SCAN+rVV10 can choose the wrong magnetic order, or give one to a crystal that really has none."], "values": {"formation_energy_eV_per_atom": -0.107, "energy_above_hull_meV_per_atom": 233, "cohesive_energy_eV_per_atom": 5.33, "band_gap_eV": 2.04, "gap_is_direct": true, "least_direct_gap_eV": 2.04, "density_g_per_cm3": 1.81, "volume_Å3_per_atom": 10.16, "magnetic_order": "antiferromagnetic", "kind_of_order_is_decided_in_this_method": true, "net_moment_μB_per_formula_unit": 0.0, "covalent_groups_of_non_metals_per_formula_unit": {"C12H8N4O2": 1}, "dimensions_of_bonding": 3, "is_polar": false, "nearest_neighbours_Å": {"C–H": 1.08, "C–O": 1.28, "C–N": 1.31, "C–C": 1.38, "Ni–O": 2.03}, "neighbours": {"Ni": "2 O at 2.03 Å and 4 N (2 at 2.07 and 2 at 2.18 Å) [NiO₂N₄ octahedron, angles 78 to 102°]", "C1 and C3": "1 H at 1.08 Å, 1 N at 1.34 Å and 1 C at 1.38 Å (N–C–C 123°)", "C2 and C5": "1 H at 1.08 Å and 2 C at 1.38 to 1.39 Å (C–C–C 119°)", "C4": "3 C (2 at 1.39 and 1 at 1.48 Å)", "C6": "1 O at 1.28 Å, 1 N at 1.31 Å (O–C–N 125°) and 1 C at 1.48 Å", "O": "1 C at 1.28 Å and 1 Ni at 2.03 Å (C–O–Ni 111°)", "N1": "2 C at 1.34 Å (117° apart) and 1 Ni at 2.18 Å", "N2": "1 C at 1.31 Å, 1 N at 1.40 Å (C–N–N 112°) and 1 Ni at 2.07 Å", "H1, H2, H3 and H4": "1 C at 1.08 Å"}, "lowest_mixture_of_other_formulas": [{"formula": "NH4CH2O2N", "space_group": "Ibam", "share_of_atoms": 0.407, "formation_energy_eV_per_atom": -0.731, "structure_is_from": "the Materials Project"}, {"formula": "C", "share_of_atoms": 0.37}, {"formula": "C3H6N6", "space_group": "P2_1/c", "share_of_atoms": 0.185, "formation_energy_eV_per_atom": -0.23}, {"formula": "Ni", "share_of_atoms": 0.037}], "energy_above_that_mixture_meV_per_atom": 233}, "structure": {"cell": {"a": 4.826, "b": 10.552, "c": 10.779, "beta": 92.43}, "sites": [["Ni", "2a", 0, 0, 0], ["C", "4e", 0.0908, 0.2427, 0.145], ["C", "4e", 0.2234, 0.1724, 0.7254], ["C", "4e", 0.2455, 0.0735, 0.2618], ["C", "4e", 0.3777, 0.2179, 0.8277], ["C", "4e", 0.3896, 0.1516, 0.3451], ["C", "4e", 0.4593, 0.6307, 0.5897], ["O", "4e", 0.1979, 0.6501, 0.5806], ["N", "4e", 0.1001, 0.117, 0.1619], ["N", "4e", 0.4093, 0.0375, 0.9632], ["H", "4e", 0.0245, 0.7259, 0.9378], ["H", "4e", 0.2095, 0.0714, 0.7086], ["H", "4e", 0.2483, 0.5285, 0.7734], ["H", "4e", 0.5103, 0.1115, 0.4227]], "relaxed_in": "r²SCAN+rVV10", "before_relaxation": {"source": "a measured one from the Crystallography Open Database", "space_group": "P2_1/c", "cell": {"a": 4.869, "b": 10.819, "c": 10.908, "beta": 94.22}, "sites": [["Ni", "2a", 0, 0, 0], ["C", "4e", 0.0862, 0.2426, 0.1443], ["C", "4e", 0.2156, 0.1728, 0.7242], ["C", "4e", 0.2477, 0.0816, 0.2633], ["C", "4e", 0.3711, 0.2132, 0.8274], ["C", "4e", 0.3864, 0.1597, 0.347], ["C", "4e", 0.4639, 0.6262, 0.5906], ["O", "4e", 0.2039, 0.6428, 0.5839], ["N", "4e", 0.1001, 0.1198, 0.1618], ["N", "4e", 0.4053, 0.0383, 0.9637], ["H", "4e", 0.0155, 0.7278, 0.9251], ["H", "4e", 0.1978, 0.0886, 0.7084], ["H", "4e", 0.2574, 0.503, 0.7785], ["H", "4e", 0.4883, 0.1278, 0.4153]]}}, "measured": ["Measured at an unlisted temperature: a = 4.869 Å, b = 10.819 Å, c = 10.908 Å and β = 94.22° (Inorganic Chemistry, 2009; COD 4302916). The relaxed volume is 4.3% smaller. In the measured cell, the relaxed fractional coordinates put every atom but H within 0.10 Å of its measured place, and every H within 0.29 Å. A measured place of H is often rough, above all where it was found with X-rays, which hardly see H and put it too near the atom that it is bonded to."], "notes_on_the_results": {"notes": ["DFT reaches this structure both by itself and after a learned potential has taken the relaxation's first steps. No distortion of lower symmetry was looked for, except any that an order of spins or orbitals brings, so the crystal may be unstable against one."]}, "run_times": {"relaxation_and_ground_state": ["The learned potential PET-OMat, first guess at the structure, which DFT may not use (54 atoms): 31 s on 4 vCPUs (AMD EPYC).", "r²SCAN+rVV10 single point, 12 runs: from 7 s (54 atoms, 12 k-points, light settings) to 44 s (108 atoms, 36 k-points, spin-polarised) on 16 vCPUs (AMD EPYC), summing to 3.5 min.", "r²SCAN+rVV10 relaxation, 3 runs (54 atoms, spin-polarised): from 17 s (20 k-points, 2 steps) to 44 s (20 k-points, 10 steps) on 16 vCPUs (AMD EPYC), summing to 92 s.", "r²SCAN+rVV10 single point with band energies, 2 runs (108 atoms, 36 k-points, spin-polarised): 46 s (bands at 5 k-points) and 2.5 min (bands at 56 k-points) on 16 vCPUs (AMD EPYC).", "Together these used 2.2 vCPU-hours."]}}